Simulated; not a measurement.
{"formula": "Sr2AgN", "space_group": "R3m", "property": "band gap", "method": {"name": "HSE06, without phonons or spin–orbit coupling, but for the values that name the coupling", "program": "dft", "known_error": "In our tests on 80 compounds of Cu or Ag, HSE06 missed the measured gap by 0.35 eV on average, and was usually too narrow."}, "notes": ["HSE06's band edges were sought on its k-mesh, at points where the ground state's bands lie at or near their edges, and where its own levels pointed to a narrower gap. So a place that symmetry doesn't fix is usually taken from those bands, and is only rough.", "Coordinates of k are in the reciprocal axes of the conventional cell."], "caution": "The crystal's structure or ground state is in some doubt; see the notes after the results.", "structure": {"cell": {"a": 3.831, "c": 22.981}, "sites": [["Sr", "3a", 0, 0, 0], ["Sr", "3a", 0, 0, 0.215], ["Ag", "3a", 0, 0, 0.441], ["N", "3a", 0, 0, 0.6069]], "relaxed_in": "r²SCAN+rVV10", "starting_structure": "a calculated one from the Alexandria database"}, "values": {"band_gap_eV": 0.24, "gap_type": "indirect", "valence_top_at": "near k = (0.31, 0.36, 0.49)", "conduction_bottom_at": "zone-boundary point k = (0, 0, 1.5)", "least_direct_gap_eV": 0.98, "least_direct_gap_at": "zone-boundary point k = (0, 0.5, 1)", "band_gap_with_spin_orbit_eV": 0.22}, "ground_state": {"method": "r²SCAN+rVV10", "program": "dft", "energy_above_hull_meV_per_atom": 64, "band_gap_eV": 0.27, "magnetic_order": "none"}, "notes_on_the_results": {"notes": ["The gap with spin–orbit coupling is HSE06's, less the 0.02 eV that the coupling takes from the gap in r²SCAN on this structure.", "The remaining notes are on the crystal's structure and ground state.", "Another structure of this formula, one built by analogy in space group Cmcm, lies 50 meV per atom below the crystal."]}, "run_times": {"this_property": ["HSE06 single point with band energies, 2 runs (4 atoms, 196 k-points): 18 s (bands at 5 k-points) and 29 s (bands at 4 k-points) on 16 vCPUs (Intel Xeon).", "HSE06 single point (4 atoms, 196 k-points): 14 s on 16 vCPUs (Intel Xeon).", "r²SCAN single point, 2 runs (4 atoms): 7 s (100 k-points) and 12 s (400 k-points) on 4 vCPUs (Intel Xeon).", "r²SCAN single point with band energies, 3 runs (4 atoms, 256 k-points): from 10 s (bands at 16 k-points) to 16 s (bands at 155 k-points) on 4 vCPUs (Intel Xeon), summing to 37 s.", "r²SCAN+SOC single point with band energies (4 atoms, 196 k-points, with a search for the band edges over many further k-points): 9 s on 16 vCPUs (Intel Xeon).", "Together these used 22 vCPU-minutes.", "Of these, the runs added for a study of the band edges with spin–orbit coupling (methods run: r²SCAN, r²SCAN+SOC) used 6.1 vCPU-minutes.", "A calculation may also rest on runs that weren't added for it."]}}